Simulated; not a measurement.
{"formula": "Nd3AgSiS7", "space_group": "P6_3", "property": "elastic stiffness", "method": {"name": "r²SCAN, from the stresses under strains of about 1% with the atoms relaxed, at 0 K", "program": "our DFT code", "known_error": "In our tests of r²SCAN on semiconductors and insulators without moments, the bulk modulus was typically 6% from the measured one (167 crystals), and the shear modulus 4%, mostly too high (57)."}, "notes": ["The constants are the independent ones, in Voigt's notation, with x along a and y in the plane of a and b.", "The first three moduli are a polycrystal's, as Hill's means of Reuss's and Voigt's bounds, and they give the sound speeds and the Debye temperature. The hydrostatic bulk modulus is a single crystal's, in the limit of zero pressure. The minimum conductivity is Cahill's estimate of what vibrations alone would carry in the same solid fully disordered, at high temperature, and isn't the crystal's.", "An elastically stable crystal can still have unstable vibrations.", "With 4f held in the core, any softening from those electrons' order or their response to a strain is left out. In our tests on 19 such crystals of trivalent lanthanides, eight of them elements, the bulk modulus was typically 4% from the measured one.", "The remaining notes are on the crystal's structure and ground state.", "Nd is calculated as trivalent, with its 4f electrons held in the core, so their moment and levels are left out. Its PAW file is pslibrary's, regenerated with an added f projector that was set by agreement with VASP.", "r²SCAN puts Cu's and Ag's filled d levels too high, so such a compound's gap is typically 0.6 to 1.1 eV too narrow, and can close."], "values": {"bulk_modulus_GPa": 71.5, "shear_modulus_GPa": 36.5, "young_modulus_GPa": 93.7, "poisson_ratio": 0.28, "elastically_stable": true, "elastic_constants_GPa": {"C11": 118, "C12": 40.6, "C13": 50.6, "C33": 125, "C44": 35.6}, "density_g_per_cm3": 4.95, "hydrostatic_bulk_modulus_GPa": 71.3, "bulk_modulus_bounds_GPa": [71.3, 71.6], "shear_modulus_bounds_GPa": [36.5, 36.6], "universal_anisotropy_index": 0.03, "bulk_over_shear_modulus": 1.96, "young_moduli_along_x_y_z_GPa": [93.5, 93.5, 92.5], "linear_compressibilities_along_x_y_z_per_TPa": [5.05, 5.05, 3.92], "longitudinal_sound_speed_km_per_s": 4.93, "transverse_sound_speed_km_per_s": 2.72, "mean_sound_speed_km_per_s": 3.03, "debye_temperature_K": 321, "minimum_lattice_thermal_conductivity_W_per_m_K": 0.73}, "structure": {"cell": {"a": 10.33, "c": 5.756}, "sites": [["Ag", "2a", 0, 0, 0], ["Nd", "6c", 0.1228, 0.3598, 0.4626], ["Si", "2b", "1/3", "2/3", 0.8732], ["S", "2b", "1/3", "2/3", 0.2383], ["S", "6c", 0.09, 0.2673, 0.9762], ["S", "6c", 0.1163, 0.5915, 0.7289]], "relaxed_in": "r²SCAN", "starting_structure": "a calculated one from the Materials Project"}, "ground_state": {"method": "r²SCAN", "program": "our DFT code", "energy_above_hull_meV_per_atom": 0, "magnetic_order_without_4f_moments": "none"}, "run_times": {"this_property": ["Our DFT code, r²SCAN relaxation in a fixed cell for the elastic constants, 5 runs (24 atoms, 45 k-points): from 24 s (3 steps) to 87 s (5 steps) on 16 vCPUs (AMD EPYC), summing to 3.9 min."]}}